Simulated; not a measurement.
{"formula": "Zr2C", "space_group": "P-3m1", "property": "relaxed structure and formation energy", "method": {"name": "r²SCAN", "program": "dft", "known_error": "On alloys and other crystals with few anions or none in our tests, it missed measured formation enthalpies by 0.05 eV per atom and volumes by 1.5% on average. Its competing phases and elements may have used any of our builds. Put on one zero, their energies agreed within 0.13 meV per atom in nine of ten, but about one magnetic run in fifty ended in another state."}, "notes": ["A learned potential took the relaxation's first steps, and DFT finished it. No distortion of lower symmetry was looked for, except any that an order of spins or orbitals brings, so the crystal may be unstable against one.", "The hull is built from a list of measured and predicted phases of these elements, in the same method. Most of those were relaxed by a learned potential and then loosely by DFT, which in a few left the potential's cell as it was.", "In our tests the cohesive energies of 22 transition metals missed by 0.4 eV per atom on average, and a compound carries its elements' errors in proportion.", "The states at the Fermi level are averaged over about 0.1 eV.", "The formation energy is relative to ω-Zr (lower in r²SCAN than its usual form) and graphite."], "caution": "Some of these results are doubtful; see the notes after them.", "structure": {"cell": {"a": 3.324, "c": 5.458}, "sites": [["Zr", "2d", "1/3", "2/3", 0.2324], ["C", "1a", 0, 0, 0]], "relaxed_in": "r²SCAN", "before_relaxation": {"source": "a calculated one, made by putting other elements into a structure from the Materials Project or the Crystallography Open Database and relaxing it with the learned potential PET-OMat", "space_group": "P-3m1", "cell": {"a": 3.328, "c": 5.432}, "sites": [["Zr", "2d", "1/3", "2/3", 0.2342], ["C", "1a", 0, 0, 0]]}}, "values": {"formation_energy_eV_per_atom": -0.696, "energy_above_hull_meV_per_atom": 45, "cohesive_energy_eV_per_atom": 7.03, "band_gap_eV": 0.0, "states_at_fermi_level_per_eV_per_atom": 0.5, "unenhanced_sommerfeld_coefficient_mJ_per_K2_per_mol_of_atoms": 1.17, "density_g_per_cm3": 6.18, "volume_Å3_per_atom": 17.41, "magnetic_order": "antiferromagnetic", "kind_of_order_is_decided_in_this_method": true, "net_moment_μB_per_formula_unit": 0.0, "dimensions_of_bonding": 3, "is_polar": false, "nearest_neighbours_Å": {"Zr–C": 2.3}, "neighbours": {"Zr": "3 C at 2.30 Å and 12 Zr (3 at 3.18, 6 at 3.32 and 3 at 3.50 Å)", "C": "6 Zr at 2.30 Å [CZr₆ octahedron]"}, "lowest_mixture_of_other_formulas": [{"formula": "Zr3C2", "space_group": "Fddd", "share_of_atoms": 0.833, "formation_energy_eV_per_atom": -0.885, "structure_is_from": "OQMD"}, {"formula": "Zr", "share_of_atoms": 0.167}], "energy_above_that_mixture_meV_per_atom": 42}, "notes_on_the_results": {"notes": ["Through its 3 C, Zr shares edges with 3 Zr, and corners with 9 Zr (Zr–C–Zr 93 to 180°).", "The crystal lies 45 meV per atom above another structure of this formula, one built by analogy with a form of Ti₂C, in space group Fd-3m. That structure has a formation energy of −0.741 eV per atom and 17.5 Å³ per atom, and is listed with 12 atoms in its primitive cell. On its own mesh of k-points, that structure's gap is zero in r²SCAN.", "Only some starts reach its moments, and DFT often gives such a metal moments that the real one lacks, so this one's may not be real."]}, "run_times": {"relaxation_and_ground_state": ["r²SCAN single point, 11 runs: from 4 s (3 atoms, 756 k-points, spin-polarised, light settings) to 11 s (6 atoms, 432 k-points, spin-polarised, light settings) on 4 vCPUs, summing to 76 s.", "r²SCAN relaxation, 3 runs (3 atoms, 5 steps): from 4 s (847 k-points) to 98 s (4,356 k-points, spin-polarised) on 4 vCPUs, summing to 1.9 min.", "r²SCAN relaxation (3 atoms, 4,356 k-points, 4 steps): 6 s on 16 vCPUs (AMD EPYC).", "r²SCAN single point with band energies (3 atoms, 4,356 k-points, bands at 429 k-points, spin-polarised): 54 s on 4 vCPUs (Intel Xeon Platinum 8488C).", "Together these used 18 vCPU-minutes."]}}